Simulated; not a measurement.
{"material": "Ni₂Si on Ga₂AsP(110)", "family": "semiconductors under one contact", "design": {"semiconductor": "Ga2AsP", "face": "(110)", "contact": "Ni2Si"}, "name": "Ni₂Si on Ga₂AsP(110)", "semiconductor": "Ga2AsP", "semiconductor_face": "(110)", "contact": "Ni2Si", "contact_structure": "Co₂Si type", "contact_space_group": "Pnma", "spin": "none, so any magnetic order is left out", "terminating_element": null, "segregated_element": null, "method": "Periodic cells of alternating semiconductor and contact, each with two interfaces and its own orientation of the contact, which takes the strain. The learned potential PET-MAD chose each cell's endings and arrangement. Our DFT code then relaxed all but the semiconductor's middle in r²SCAN (PAW, 480 eV). A barrier joins r²SCAN's Fermi level to the bulk's HSE06 band edges through the electrostatic potential in that middle, with spin–orbit coupling in the valence edge. It and the interface energy are means of the cell's two interfaces. The interface energy is against the bulk semiconductor and the strained contact, whose strain energy is the learned potential's, at the chemical potentials given, which are in the middle of any range that is left free, and against the pure element for any added atoms. That with no reservoir has each cell at the potentials that favour it least, of those that the two crystals allow with the difference between the two mixed elements held as given. A relaxation has settled once its forces are under 0.12 eV/Å and the next step promises under 0.03 eV, or once they are under 0.35 eV/Å and two steps have gained under 0.03 eV.", "check_against_measurements": {"summary": "The calculated electron barriers were compared with 84 published values, for cleanly laid metals and a few silicides on 16 semiconductors, and their difference between two semiconductors under one contact was 0.42 eV off (root mean square), or 0.38 eV without two partly finished cases. Diamond, SiC, GaN and ZnO were then set aside, as their barriers had been 0.6 to 1.2 eV off in separate checks of changing the contact, and on the other eleven it was 0.30 eV off, against 0.58 eV for predicting none, with barriers that were 0.16 eV too low on average, and nearly 0.4 eV on ZnS, ZnTe and CdTe. The difference between two contacts on one III–V crystal was worse than predicting none, and so was that between two nitrides or other such compounds on Si or Ge. On Ge, counting a later comparison, six of the seven contacts that were calculated under 0.35 eV measure 0.49 to 0.60. The ordered alloys, InAs, GaSb, AlSb, AlP, BP, BAs, BeTe, CdSe, the polar faces of CdS, compound contacts on any of these but Si and Ge, hole barriers, interface energies and the effect of changing the face are unchecked.", "properties": {"electron barrier": {"bar": "missed, with an error in a change of 0.42 eV, against a bar of 0.40 and 1.50 for predicting no change, once two partly finished cases are counted", "least_change_taken_as_resolved": "0.45 eV"}}, "failed": {"a barrier's change between two contacts on one III–V crystal": "an error in a change of 0.22 eV, against a bar of 0.40 and 0.17 for predicting no change", "a barrier's change between two nitrides or other such compounds on Si or Ge": "an error in a change of 0.36 eV, against a bar of 0.40 and 0.26 for predicting no change"}}, "notes": ["with one cell, the barrier is that of the arrangement found, and another search could give a different one", "arsenic's chemical potential is against its layers as r²SCAN relaxed them, which lie much further apart than in grey arsenic", "every interface is clean and at 0 K; the search lets the outer 3 to 4 Å of each crystal mix, which for a reactive metal can take up most or all of the contact, as that may be only 11 Å thick", "the search is short and can miss the lowest arrangement, and the barriers have no image lowering or band bending", "the k-mesh is shifted to leave out the zone's centre, so states at a band's very edge aren't sampled; a negative barrier means that the Fermi level lies in the band, and its size is rough", "VASP supplied the band edges' small steps from the k-mesh to the true extrema, and the spin–orbit shift", "the two mixed elements' chemical potentials differ as the energies of formation of GaAs and GaP do, or as nearly as the contact allows", "Ga₂AsP is an ordered crystal, which stands for the alloy with equal parts"], "electron_barrier_eV": 0.98, "hole_barrier_eV": 0.83, "hse06_band_gap_eV": 1.81, "interface_energy_J_per_m2": 1.45, "interface_energy_with_no_reservoir_J_per_m2": 1.45, "values_are": "means over the cells", "cells_without_a_result": 0, "barrier_standard_error_eV": 0.14, "barrier_standard_error_is": "from the 0.14 eV by which such a contact's cells usually scatter", "chemical_potentials_against_the_elements_eV": {"Ga": -0.44, "As": -0.44, "P": -0.59, "Ni": -0.4, "Si": -0.79}, "cells": [{"contact_face": "(010)", "contact_strains_percent": [-2.4, -2.8], "area_angstrom2": 65.6, "formula": "As21Ga45Ni64P24Si32", "electron_barrier_eV": 0.98, "hole_barrier_eV": 0.83, "interface_energy_J_per_m2": 1.45, "k_mesh": [4, 4, 1], "largest_force_eV_per_angstrom": 0.044, "relaxation_settled": true, "thickest_mixed_layer_angstrom": 0.4, "contact_atoms": 96, "contact_atoms_over_3.6_angstrom_from_the_semiconductors": 71, "structure_from_the_learned_potential": {"lattice_angstrom": [[3.93, 5.561, 0.0], [-7.861, 5.561, 0.0], [-2.215, -0.408, 44.923]], "species": ["Ni", "Ni", "Ni", "Ni", "Si", "Si", "Ni", "Ni", "Ni", "Si", "Si", "Ni", "Ni", "Ni", "Si", "Ni", "Si", "Si", "Ni", "Si", "Ni", "Ni", "Ni", "Ga", "Ni", "P", "Ga", "P", "P", "Ga", "As", "Ga", "Ga", "As", "Ga", "As", "P", "P", "P", "Ga", "Ga", "Ga", "Ga", "Ga", "Ga", "As", "As", "As", "Ga", "P", "Ga", "P", "Ga", "P", "As", "Ga", "As", "Ga", "As", "Ga", "Ga", "P", "Ga", "P", "Ga", "P", "As", "Ga", "As", "Ga", "As", "Ga", "Ga", "P", "Ga", "P", "Ga", "P", "As", "Ga", "As", "Ga", "As", "Ga", "Ga", "P", "Ga", "P", "Ga", "P", "As", "As", "As", "Ga", "Ga", "Ga", "Ga", "Ga", "Ga", "P", "P", "P", "Ga", "As", "As", "As", "Ga", "Ga", "Ga", "P", "Ga", "Ga", "P", "P", "Ni", "Ni", "Ni", "Ni", "Ni", "Si", "Ni", "Si", "Si", "Ni", "Ni", "Si", "Si", "Ni", "Si", "Si", "Si", "Ni", "Ni", "Ni", "Ni", "Ni", "Ni", "Ni", "Ni", "Ni", "Ni", "Ni", "Ni", "Ni", "Si", "Si", "Si", "Si", "Ni", "Ni", "Si", "Si", "Si", "Si", "Ni", "Ni", "Ni", "Ni", "Ni", "Ni", "Ni", "Ni", "Ni", "Ni", "Ni", "Ni", "Ni", "Ni", "Si", "Si", "Si", "Si", "Ni", "Ni", "Si", "Si", "Si", "Si", "Ni", "Ni", "Ni", "Ni", "Ni", "Ni", "Ni", "Ni"], "cartesian_positions_angstrom": [[-3.003, 5.377, -17.769], [1.002, 2.523, -17.73], [0.394, 5.892, -17.739], [-3.801, 8.631, -17.614], [-1.068, 4.052, -17.586], [-1.781, 7.338, -17.573], [-5.504, 4.399, -17.555], [-3.61, 2.894, -17.53], [-1.465, 1.756, -17.516], [2.213, 4.496, -17.456], [-5.018, 6.66, -17.403], [-7.567, 5.636, -17.321], [-1.347, 5.744, -15.944], [0.519, 4.2, -15.903], [-3.654, 4.535, -15.804], [-3.387, 7.002, -15.73], [0.676, 6.957, -15.752], [0.109, 1.829, -15.718], [-5.476, 8.203, -15.611], [-3.366, 9.544, -15.578], [-1.257, 8.361, -15.501], [-1.78, 3.189, -15.425], [-5.638, 5.542, -15.343], [2.136, 4.579, -14.291], [-7.743, 5.843, -14.012], [-1.742, 1.554, -13.865], [-0.662, 4.816, -13.879], [-1.881, 6.995, -13.811], [-5.916, 7.099, -13.705], [-3.95, 5.797, -13.539], [-3.873, 9.907, -12.015], [-1.97, 8.359, -11.833], [-1.966, 2.645, -11.738], [-3.878, 4.16, -11.768], [-5.767, 8.344, -11.682], [0.011, 4.095, -11.686], [-1.984, 6.996, -9.854], [1.961, 6.897, -9.796], [-5.863, 6.935, -9.794], [-3.91, 11.146, -9.901], [-0.045, 5.641, -9.805], [-3.899, 5.592, -9.797], [-1.96, 2.718, -7.843], [-1.963, 8.302, -7.858], [-5.882, 8.303, -7.847], [-3.919, 9.74, -7.901], [-0.007, 4.161, -7.867], [-3.917, 4.16, -7.843], [-3.927, 5.61, -5.887], [-1.965, 6.952, -5.903], [0.006, 0.039, -5.907], [-5.894, 6.953, -5.897], [-0.004, 5.603, -5.895], [1.968, 6.936, -5.892], [-3.93, 4.171, -3.931], [-1.965, 8.293, -3.931], [-3.93, 9.732, -3.931], [-5.896, 8.293, -3.931], [0.0, 4.171, -3.931], [-1.965, 2.732, -3.931], [-3.93, 5.61, -1.965], [-1.965, 6.951, -1.965], [0.0, 0.049, -1.965], [-5.896, 6.951, -1.965], [0.0, 5.61, -1.965], [1.965, 6.951, -1.965], [-3.93, 4.171, 0.0], [-1.965, 8.293, 0.0], [-3.93, 9.732, 0.0], [-5.896, 8.293, 0.0], [0.0, 4.171, 0.0], [-1.965, 2.732, 0.0], [-3.93, 5.61, 1.965], [-1.965, 6.951, 1.965], [0.0, 0.049, 1.965], [-5.896, 6.951, 1.965], [0.0, 5.61, 1.965], [1.965, 6.951, 1.965], [-3.93, 4.171, 3.931], [-1.965, 8.293, 3.931], [-3.93, 9.732, 3.931], [-5.896, 8.293, 3.931], [0.0, 4.171, 3.931], [-1.965, 2.732, 3.931], [-3.936, 5.602, 5.897], [-1.973, 6.95, 5.908], [-0.008, 0.04, 5.897], [-5.903, 6.942, 5.886], [-0.007, 5.605, 5.901], [1.96, 6.948, 5.898], [-3.94, 4.156, 7.862], [-3.945, 9.721, 7.865], [-0.006, 4.175, 7.877], [-5.911, 8.291, 7.832], [-1.966, 2.733, 7.856], [-1.979, 8.288, 7.878], [-3.95, 11.162, 9.824], [-3.953, 5.587, 9.822], [-0.002, 5.61, 9.85], [-5.919, 6.932, 9.781], [1.96, 6.963, 9.829], [-1.982, 6.928, 9.85], [-5.94, 8.309, 11.698], [-3.952, 9.672, 11.766], [-3.959, 4.147, 11.797], [-0.016, 4.218, 11.847], [-1.959, 2.758, 11.791], [-1.996, 8.259, 11.822], [-4.012, 5.695, 13.635], [-6.047, 7.03, 13.677], [0.123, 5.742, 13.754], [-3.94, 10.966, 13.786], [2.094, 7.017, 13.767], [-1.882, 7.114, 13.949], [1.422, 2.734, 15.518], [-5.59, 5.633, 15.577], [-2.641, 5.753, 15.597], [-1.761, 2.684, 15.598], [-2.199, 8.428, 15.802], [-3.913, 3.877, 15.894], [1.664, 5.626, 15.897], [-0.36, 4.461, 15.958], [-4.324, 7.503, 16.043], [-0.267, 7.07, 16.012], [-4.126, 9.919, 15.994], [0.016, 1.093, 16.119], [1.979, 3.934, 17.536], [-2.161, 4.109, 17.597], [-2.448, 10.197, 17.56], [1.375, 7.353, 17.656], [-1.92, 6.803, 17.662], [-0.069, 2.859, 17.693], [-3.969, 5.703, 17.714], [-6.041, 6.91, 17.762], [0.052, 5.466, 17.954], [-0.698, 8.733, 17.943], [-3.81, 8.394, 18.0], [3.175, 5.872, 18.034], [-3.94, 9.962, 19.871], [-0.01, 7.157, 19.76], [-5.442, 5.014, 19.632], [-1.501, 2.199, 19.655], [-5.93, 8.505, 19.65], [-1.997, 5.666, 19.63], [-4.203, 6.925, 19.71], [-0.264, 4.104, 19.728], [0.558, 1.114, 19.737], [-3.374, 3.878, 19.683], [-2.217, 8.193, 19.831], [1.674, 5.407, 19.869], [-2.509, 9.899, 21.623], [1.378, 7.12, 21.609], [2.209, 4.1, 21.651], [-1.731, 6.86, 21.6], [-5.894, 6.603, 21.596], [-1.962, 3.823, 21.548], [3.409, 6.03, 21.692], [-0.494, 8.774, 21.64], [0.271, 2.804, 21.588], [-3.68, 5.57, 21.548], [-3.939, 8.118, 21.661], [-0.018, 5.335, 21.681], [-3.869, 9.897, 23.542], [0.06, 7.094, 23.556], [-5.305, 4.919, 23.499], [-1.39, 2.151, 23.47], [-5.808, 8.366, 23.513], [-1.898, 5.584, 23.466], [-4.087, 6.81, 23.497], [-0.157, 4.053, 23.534], [0.643, 1.028, 23.554], [-3.274, 3.798, 23.502], [-2.152, 8.139, 23.516], [1.779, 5.35, 23.615], [-2.498, 9.845, 25.4], [1.481, 7.06, 25.404], [2.264, 4.009, 25.494], [-1.629, 6.824, 25.382], [-5.825, 6.574, 25.396], [-1.895, 3.762, 25.361], [3.517, 5.902, 25.517], [-0.446, 8.745, 25.414], [0.313, 2.732, 25.332], [-3.578, 5.54, 25.36], [-3.848, 8.041, 25.394], [0.104, 5.257, 25.492]]}, "structure_relaxed_in_r2scan": {"lattice_angstrom": [[3.93, 5.561, 0.0], [-7.861, 5.561, 0.0], [-2.232, -0.4, 44.929]], "species": ["Ni", "Ni", "Ni", "Ni", "Si", "Si", "Ni", "Ni", "Ni", "Si", "Si", "Ni", "Ni", "Ni", "Si", "Ni", "Si", "Si", "Ni", "Si", "Ni", "Ni", "Ni", "Ga", "Ni", "P", "Ga", "P", "P", "Ga", "As", "Ga", "Ga", "As", "Ga", "As", "P", "P", "P", "Ga", "Ga", "Ga", "Ga", "Ga", "Ga", "As", "As", "As", "Ga", "P", "Ga", "P", "Ga", "P", "As", "Ga", "As", "Ga", "As", "Ga", "Ga", "P", "Ga", "P", "Ga", "P", "As", "Ga", "As", "Ga", "As", "Ga", "Ga", "P", "Ga", "P", "Ga", "P", "As", "Ga", "As", "Ga", "As", "Ga", "Ga", "P", "Ga", "P", "Ga", "P", "As", "As", "As", "Ga", "Ga", "Ga", "Ga", "Ga", "Ga", "P", "P", "P", "Ga", "As", "As", "As", "Ga", "Ga", "Ga", "P", "Ga", "Ga", "P", "P", "Ni", "Ni", "Ni", "Ni", "Ni", "Si", "Ni", "Si", "Si", "Ni", "Ni", "Si", "Si", "Ni", "Si", "Si", "Si", "Ni", "Ni", "Ni", "Ni", "Ni", "Ni", "Ni", "Ni", "Ni", "Ni", "Ni", "Ni", "Ni", "Si", "Si", "Si", "Si", "Ni", "Ni", "Si", "Si", "Si", "Si", "Ni", "Ni", "Ni", "Ni", "Ni", "Ni", "Ni", "Ni", "Ni", "Ni", "Ni", "Ni", "Ni", "Ni", "Si", "Si", "Si", "Si", "Ni", "Ni", "Si", "Si", "Si", "Si", "Ni", "Ni", "Ni", "Ni", "Ni", "Ni", "Ni", "Ni"], "cartesian_positions_angstrom": [[-3.007, 5.419, -17.781], [1.012, 2.535, -17.739], [0.399, 5.902, -17.74], [-3.823, 8.632, -17.639], [-1.094, 4.094, -17.577], [-1.789, 7.379, -17.561], [-5.504, 4.408, -17.564], [-3.6, 2.913, -17.528], [-1.454, 1.784, -17.535], [2.207, 4.511, -17.468], [-5.043, 6.671, -17.374], [-7.57, 5.642, -17.344], [-1.344, 5.785, -15.937], [0.506, 4.195, -15.906], [-3.653, 4.565, -15.82], [-3.383, 7.073, -15.705], [0.687, 6.966, -15.772], [0.104, 1.821, -15.729], [-5.519, 8.19, -15.566], [-3.339, 9.542, -15.604], [-1.22, 8.371, -15.49], [-1.795, 3.187, -15.434], [-5.64, 5.573, -15.345], [2.155, 4.636, -14.366], [-7.732, 5.842, -13.999], [-1.737, 1.551, -13.869], [-0.69, 4.806, -13.884], [-1.888, 6.978, -13.82], [-5.899, 7.057, -13.658], [-3.948, 5.768, -13.516], [-3.879, 9.901, -11.997], [-1.983, 8.349, -11.846], [-1.966, 2.606, -11.712], [-3.877, 4.128, -11.748], [-5.764, 8.348, -11.677], [-0.005, 4.075, -11.701], [-1.979, 6.991, -9.855], [1.956, 6.872, -9.762], [-5.863, 6.936, -9.789], [-3.905, 11.143, -9.894], [-0.05, 5.624, -9.816], [-3.901, 5.594, -9.801], [-1.963, 2.708, -7.84], [-1.962, 8.294, -7.864], [-5.88, 8.297, -7.848], [-3.916, 9.738, -7.889], [-0.007, 4.157, -7.867], [-3.916, 4.16, -7.842], [-3.926, 5.608, -5.891], [-1.962, 6.953, -5.897], [0.005, 0.04, -5.908], [-5.892, 6.953, -5.888], [-0.005, 5.598, -5.9], [1.965, 6.937, -5.881], [-3.93, 4.171, -3.931], [-1.965, 8.293, -3.931], [-3.93, 9.732, -3.931], [-5.896, 8.293, -3.931], [0.0, 4.171, -3.931], [-1.965, 2.732, -3.931], [-3.93, 5.61, -1.965], [-1.965, 6.951, -1.965], [0.0, 0.049, -1.965], [-5.896, 6.951, -1.965], [0.0, 5.61, -1.965], [1.965, 6.951, -1.965], [-3.93, 4.171, 0.0], [-1.965, 8.293, 0.0], [-3.93, 9.732, 0.0], [-5.896, 8.293, 0.0], [0.0, 4.171, 0.0], [-1.965, 2.732, 0.0], [-3.93, 5.61, 1.965], [-1.965, 6.951, 1.965], [0.0, 0.049, 1.965], [-5.896, 6.951, 1.965], [0.0, 5.61, 1.965], [1.965, 6.951, 1.965], [-3.93, 4.171, 3.931], [-1.965, 8.293, 3.931], [-3.93, 9.732, 3.931], [-5.896, 8.293, 3.931], [0.0, 4.171, 3.931], [-1.965, 2.732, 3.931], [-3.934, 5.604, 5.897], [-1.97, 6.952, 5.902], [-0.006, 0.043, 5.896], [-5.901, 6.945, 5.882], [-0.004, 5.607, 5.902], [1.963, 6.954, 5.897], [-3.936, 4.161, 7.86], [-3.942, 9.726, 7.858], [-0.001, 4.179, 7.874], [-5.907, 8.288, 7.834], [-1.962, 2.73, 7.866], [-1.977, 8.286, 7.878], [-3.944, 11.16, 9.828], [-3.945, 5.59, 9.826], [0.001, 5.619, 9.845], [-5.913, 6.93, 9.778], [1.967, 6.963, 9.841], [-1.976, 6.929, 9.844], [-5.932, 8.31, 11.688], [-3.941, 9.667, 11.753], [-3.959, 4.143, 11.793], [-0.006, 4.216, 11.827], [-1.953, 2.76, 11.808], [-1.993, 8.248, 11.824], [-4.011, 5.694, 13.634], [-6.042, 7.034, 13.658], [0.115, 5.708, 13.763], [-3.914, 10.954, 13.784], [2.103, 6.97, 13.76], [-1.861, 7.1, 13.95], [1.378, 2.737, 15.49], [-5.632, 5.63, 15.524], [-2.667, 5.806, 15.592], [-1.756, 2.687, 15.567], [-2.198, 8.42, 15.79], [-3.913, 3.892, 15.905], [1.695, 5.653, 15.899], [-0.361, 4.474, 15.979], [-4.357, 7.508, 16.052], [-0.258, 7.068, 16.019], [-4.129, 9.91, 15.977], [0.013, 1.092, 16.157], [1.982, 3.914, 17.493], [-2.154, 4.11, 17.583], [-2.416, 10.183, 17.509], [1.411, 7.355, 17.647], [-1.899, 6.787, 17.664], [-0.061, 2.854, 17.703], [-3.958, 5.712, 17.722], [-6.034, 6.9, 17.752], [0.086, 5.468, 17.97], [-0.688, 8.722, 17.949], [-3.803, 8.403, 18.007], [3.181, 5.838, 18.058], [-3.939, 9.965, 19.891], [0.003, 7.188, 19.777], [-5.465, 5.002, 19.619], [-1.491, 2.179, 19.67], [-5.926, 8.516, 19.641], [-1.965, 5.664, 19.65], [-4.237, 6.923, 19.703], [-0.284, 4.098, 19.72], [0.557, 1.133, 19.731], [-3.387, 3.917, 19.668], [-2.228, 8.172, 19.838], [1.657, 5.399, 19.892], [-2.494, 9.867, 21.619], [1.388, 7.087, 21.614], [2.246, 4.096, 21.644], [-1.694, 6.872, 21.606], [-5.898, 6.564, 21.596], [-1.97, 3.786, 21.552], [3.407, 6.046, 21.683], [-0.491, 8.802, 21.636], [0.303, 2.825, 21.596], [-3.64, 5.597, 21.548], [-3.947, 8.114, 21.654], [-0.042, 5.335, 21.671], [-3.865, 9.946, 23.531], [0.064, 7.154, 23.547], [-5.306, 4.902, 23.5], [-1.394, 2.139, 23.474], [-5.798, 8.384, 23.508], [-1.884, 5.6, 23.482], [-4.138, 6.814, 23.502], [-0.209, 4.06, 23.529], [0.629, 1.074, 23.545], [-3.285, 3.845, 23.509], [-2.196, 8.122, 23.52], [1.734, 5.338, 23.596], [-2.493, 9.825, 25.407], [1.497, 7.014, 25.408], [2.274, 4.028, 25.495], [-1.612, 6.845, 25.399], [-5.84, 6.567, 25.371], [-1.922, 3.736, 25.369], [3.531, 5.916, 25.508], [-0.448, 8.766, 25.413], [0.323, 2.759, 25.309], [-3.566, 5.57, 25.362], [-3.88, 8.052, 25.387], [0.065, 5.264, 25.465]]}}], "run_times": ["structure search with the learned potential PET-MAD (186 atoms): 639 s on 16 vCPUs (Intel Xeon).", "r²SCAN relaxation in our DFT code (186 atoms): 773 s on 16 vCPUs (Intel Xeon).", "r²SCAN single point in our DFT code (186 atoms): 677 s on 60 vCPUs (AMD EPYC)."]}